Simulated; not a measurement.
{"formula": "KBe2InF8", "space_group": "C2/m", "property": "orbital make-up of the electronic states", "method": {"name": "r²SCAN, with Löwdin's projections of the states", "program": "our DFT code", "known_error": "In our tests on 61 crystals, our DFT code and VASP agreed within 0.05 eV on a centre and 1 point on a share nine times in ten, but another choice of orbitals often changes a share by 10 to 60% of itself, and typically moves a centre by 0.1 eV, or by 0.3 for an early metal's d and 0.7 for a metal's p."}, "notes": ["Our DFT code projects the states on free atoms' orbitals, made orthogonal by Löwdin's method, and our own script averages over energy, so counts and shares are approximate.", "A shell's centre is the mean energy of the middle 80% of its filled states, over all its element's atoms, and its marks are the means around their 10% and 90% points. Its count includes its share of the bonds, so a formally empty shell has one too.", "What a shell has below the lowest energy that is counted, as in the 2s bands of N, O and F, is left out, so its count can be short.", "Energies are from the valence-band top, and states are counted down to −12 eV, or −17 for K 3p and In 5s. A shell may have gaps between its marks, so its centre is a mean and needn't be a level. Weight in a distant band can pull a mark far out, and the centre too.", "The shares of the highest filled and the lowest empty state are means over any states that are degenerate with them. Those within 0.3 eV can differ, since a flatter band nearby can outweigh that state.", "The rest of the states lies in shells that aren't named, such as most elements' outer s, or in no orbital, as between the atoms. At the lowest empty state it is so large that the named shells are a poor description. Most metals' empty p shells aren't projected on, so their neighbours' counts and shares take in part of that weight.", "These states are calculated without spin–orbit coupling, which would split In 5p.", "The remaining notes are on the crystal's structure and ground state.", "The gap of a halide in r²SCAN is typically 25 to 35% too narrow, by our tests."], "structure": {"cell": {"a": 8.114, "b": 5.373, "c": 7.923, "beta": 94.15}, "sites": [["K", "2a", 0, 0, 0], ["Be", "4i", 0.3758, 0, 0.715], ["In", "2c", 0, 0, 0.5], ["F", "4i", 0.2529, 0, 0.5513], ["F", "4i", 0.3022, 0, 0.8797], ["F", "8j", 0.0134, 0.2617, 0.3075]], "relaxed_in": "r²SCAN", "starting_structure": "a calculated one from the Alexandria database"}, "values": {"filled_shells": {"K 3p": {"electrons_per_atom": 6.0, "centre_eV": -9.11, "lower_mark_eV": -9.2, "upper_mark_eV": -9.0}, "In 5s": {"electrons_per_atom": 0.4, "centre_eV": -5.4, "lower_mark_eV": -5.6, "upper_mark_eV": -3.9}, "In 5p": {"electrons_per_atom": 0.5, "centre_eV": -3.69, "lower_mark_eV": -4.6, "upper_mark_eV": -2.1}, "F 2p": {"electrons_per_atom": 5.6, "centre_eV": -2.01, "lower_mark_eV": -4.2, "upper_mark_eV": -0.2}}, "shares_within_0.3_eV_of_the_valence_band_top_percent": {"F 2p": 98, "the rest": 2}, "shares_within_0.3_eV_of_the_conduction_band_bottom_percent": {"In 5s": 48, "F 2p": 14, "In 5p": 1, "the rest": 37}, "shares_of_the_highest_filled_state_percent": {"F 2p": 99, "the rest": 1}, "shares_of_the_lowest_empty_state_percent": {"In 5s": 45, "F 2p": 11, "the rest": 43}}, "ground_state": {"method": "r²SCAN", "program": "our DFT code", "energy_above_hull_meV_per_atom": 29, "magnetic_order": "none"}, "notes_on_the_results": {"notes": ["The highest energy at which K 3p holds most of the states is −8.99 eV, and the next band begins 3.25 eV above that."]}, "run_times": {"this_property": ["Our DFT code, r²SCAN single point with density of states (12 atoms, 144 k-points, 1,183-point k-mesh for the density of states): 26 s on 16 vCPUs (Intel Xeon)."]}}